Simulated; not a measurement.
{"pair": "In–W", "atomic_numbers": [49, 74], "series": ["Short-range repulsion between In and another atom", "Short-range repulsion between W and another atom"], "about": "The energy of two neutral atoms as they're pushed together, over that of the separate atoms in the same method. It sets how an ion scatters and slows in plasma etching, sputtering and implantation. Each value is that of the lowest electronic state found with the nuclei at rest. A real collision can be too fast to stay in that state, and can eject electrons, and in a solid the neighbours change the last few eV.", "method": "All-electron calculations in PySCF, spin-unrestricted, with scalar relativity (spin-free X2C), Gaussian nuclei, density fitting and no spin–orbit coupling. The basis is Dyall's uncontracted all-electron triple-zeta one, to which we added even-tempered diffuse functions, and d and f functions in its gaps. It has no counterpoise correction. Of the functionals, r²SCAN is the main one, and only ωB97M-V has a term for dispersion.", "search": "At each distance r²SCAN searched the spins and the numbers of filled σ, π, δ and φ orbitals, in the like double-zeta basis, with real orbitals and the symmetry C2v. It moved one electron at a time, tried the neighbouring distances' configurations and orbitals, and tried opposite spins on the two atoms. The other methods ranked up to twelve of its configurations within 2 eV of its lowest, in that basis. Its own lowest few and each of theirs were then run in the triple-zeta basis, where each method gives its lowest. They all start from r²SCAN's orbitals, so they can miss a state that it puts higher or lacks, as where Hartree–Fock would part the two spins further, or slide into another of the same symmetry. No solution's stability was tested, so one may be a saddle point, and too high. For each free atom, up to eight within 2 eV were run in every method. A d-block atom was also run from every high-spin filling of its s and d orbitals, and of their hybrids. Under about 100 eV, Hartree–Fock then made a like search of its own for the pair, and gives the lower of its two results. MP2 and CCSD(T) weren't run on that search's states.", "correlated_methods": "CCSD(T) is unrestricted MP2 in the triple-zeta basis, plus the difference between CCSD(T) and MP2 in the double-zeta one, without its highest empty orbitals. For the pair it's the lowest over the configurations that are lowest in r²SCAN, ωB97M-V or MP2. A run with an amplitude over 0.6 has broken down, and isn't counted, for the pair or for an atom. CCSD(T) also needs the same Hartree–Fock determinant in both bases. So under 100 eV it isn't given where a jump in the difference between their MP2 correlation energies suggests otherwise, as at about 0.2% of points. MP2 and CCSD(T) correlate the outer 39 of the 123 electrons, and are given only at distances where a gap still lies between those and the rest. In MP2 tests of four heavy pairs that freeze shallow shells, that raised the repulsion by up to 4% at 20 to 110 eV, and by up to 16% at a few eV.", "formulas": "ZBL, Kr–C and Molière aren't calculations of this pair. They're the general screened Coulomb formulas that simulators of sputtering and implantation use, with the last two on Firsov's screening length, as in SDTrimSP's manual (Mutzke et al., report IPP 2019-02).", "numerical_checks": "A sample of 89 pairs was searched again, about twice as widely. Atoms with open d shells are the hardest to search, and there is one such atom in 39 of those pairs, and two in 14. Of the sample's 1845 distances, the second search was over 0.05 eV lower at 5 (at worst by 0.08 eV, for Mg–La at 2.2 Å, or 4% of its energy of 2.11 eV), and the first at 4 (at worst by 0.12 eV, for Br–Zr at 2 Å, or 7.1% of its energy of -1.67 eV). At 24 test geometries of 12 pairs, a much finer grid, exact integrals on the same density, and dropping fewer nearly dependent functions each moved r²SCAN's repulsion by at most 0.004 eV, and at most 0.7%.", "lab_check": "This sort of pair hasn't been checked against measurements, which we have only for pairs of noble gases. Pairs of noble gases missed our check against 26 curves of 14 pairs, which were fitted to the scattering of fast beams between 1954 and 1974, and mostly come from one review (Leonas, Sov. Phys. Usp. 15, 266 (1973)). At the middles of those curves, from 0.4 to 78 eV, r²SCAN's closest approach is off by a mean 5.4% (the mark was 5%, the signed mean is +3.7% and the worst 13%), CCSD(T)'s by 5.4% and the ZBL formula's by 9.7%. In its changes between pairs, of a mean 0.61 Å, r²SCAN is off by 21% (the mark was a third), with the right sign in 219 of the 222 over 0.1 Å.", "doubts": ["All the methods lack spin–orbit coupling, which is strong in W. In rough tests of six pairs with W, Pt, Pb or Bi (smeared r²SCAN without spin, in the double-zeta basis), it raised the repulsion by 8 to 48% at 2 to 5 eV, and moved it by up to 5% near 35 eV, and by at most 0.6% over 200 eV. So the last few eV are probably too low, and the free atom's spin needn't be the real one's.", "Some of these results are doubtful; see the notes after them."], "free_atoms_in_r²SCAN": {"In": {"spin": 1, "highest_filled_level_eV": -3.06}, "W": {"spin": 6, "highest_filled_level_eV": -4.3}}, "energies_eV": [{"distance_Å": 0.4, "r²SCAN": 8047.4, "LDA": 8026.6, "PBE0": 8042.4, "ωB97M-V": 8046.8, "Hartree–Fock": 8055.9, "ZBL": 8829.3, "Kr–C": 7739.1, "Molière": 9350.1}, {"distance_Å": 0.45, "r²SCAN": 5550.2, "LDA": 5534.1, "PBE0": 5546.3, "ωB97M-V": 5549.6, "Hartree–Fock": 5555.0, "MP2": 5555.2, "CCSD(T)": 5555.4, "ZBL": 6224.1, "Kr–C": 5389.3, "Molière": 6765.9}, {"distance_Å": 0.5, "r²SCAN": 3939.1, "LDA": 3925.8, "PBE0": 3936.5, "ωB97M-V": 3939.2, "Hartree–Fock": 3944.7, "ZBL": 4488.5, "Kr–C": 3838.1, "Molière": 4970.1}, {"distance_Å": 0.6, "r²SCAN": 2140.2, "LDA": 2130.3, "PBE0": 2138.9, "ωB97M-V": 2140.9, "Hartree–Fock": 2146.6, "ZBL": 2460.6, "Kr–C": 2052.8, "Molière": 2769.2}, {"distance_Å": 0.7, "r²SCAN": 1225.6, "LDA": 1217.7, "PBE0": 1224.9, "ωB97M-V": 1226.4, "Hartree–Fock": 1232.8, "ZBL": 1422.1, "Kr–C": 1157.8, "Molière": 1590.1}, {"distance_Å": 0.8, "r²SCAN": 718.4, "LDA": 712.3, "PBE0": 718.1, "ωB97M-V": 719.2, "Hartree–Fock": 725.1, "ZBL": 855.1, "Kr–C": 678.1, "Molière": 932.6}, {"distance_Å": 0.9, "r²SCAN": 434.9, "LDA": 430.0, "PBE0": 434.8, "ωB97M-V": 435.4, "Hartree–Fock": 440.5, "MP2": 433.7, "CCSD(T)": 435.4, "ZBL": 530.6, "Kr–C": 408.0, "Molière": 555.7}, {"distance_Å": 1.0, "r²SCAN": 272.9, "LDA": 268.7, "PBE0": 272.8, "ωB97M-V": 273.2, "Hartree–Fock": 277.8, "MP2": 271.4, "CCSD(T)": 272.9, "ZBL": 338.2, "Kr–C": 250.4, "Molière": 335.3}, {"distance_Å": 1.1, "r²SCAN": 176.2, "LDA": 172.4, "PBE0": 176.1, "ωB97M-V": 176.4, "Hartree–Fock": 181.0, "MP2": 174.8, "CCSD(T)": 176.1, "ZBL": 220.7, "Kr–C": 155.9, "Molière": 204.4}, {"distance_Å": 1.2, "r²SCAN": 116.1, "LDA": 112.6, "PBE0": 116.1, "ωB97M-V": 116.2, "Hartree–Fock": 121.0, "MP2": 114.8, "CCSD(T)": 116.1, "ZBL": 147.0, "Kr–C": 98.22, "Molière": 125.6}, {"distance_Å": 1.3, "r²SCAN": 77.11, "LDA": 74.06, "PBE0": 77.29, "ωB97M-V": 77.4, "Hartree–Fock": 82.22, "MP2": 76.17, "CCSD(T)": 77.29, "ZBL": 99.87, "Kr–C": 62.4, "Molière": 77.73}, {"distance_Å": 1.4, "r²SCAN": 50.98, "LDA": 48.31, "PBE0": 51.26, "ωB97M-V": 51.4, "Hartree–Fock": 55.78, "MP2": 50.61, "CCSD(T)": 51.26, "ZBL": 69.02, "Kr–C": 39.93, "Molière": 48.39}, {"distance_Å": 1.5, "r²SCAN": 33.67, "LDA": 31.31, "PBE0": 33.99, "ωB97M-V": 34.1, "Hartree–Fock": 38.26, "MP2": 33.43, "CCSD(T)": 33.95, "ZBL": 48.45, "Kr–C": 25.7, "Molière": 30.28}, {"distance_Å": 1.6, "r²SCAN": 22.19, "LDA": 20.08, "PBE0": 22.52, "ωB97M-V": 22.61, "Hartree–Fock": 26.55, "MP2": 22.03, "CCSD(T)": 22.42, "ZBL": 34.49, "Kr–C": 16.62, "Molière": 19.03}, {"distance_Å": 1.8, "r²SCAN": 9.431, "LDA": 7.666, "PBE0": 9.731, "ωB97M-V": 9.818, "Hartree–Fock": 12.63, "MP2": 9.258, "CCSD(T)": 9.632, "ZBL": 18.11, "Kr–C": 7.037, "Molière": 7.604}, {"distance_Å": 2.0, "r²SCAN": 3.306, "LDA": 2.099, "PBE0": 3.549, "ωB97M-V": 3.719, "Hartree–Fock": 5.854, "MP2": 3.251, "CCSD(T)": 3.485, "ZBL": 9.886, "Kr–C": 3.018, "Molière": 3.076}, {"distance_Å": 2.2, "r²SCAN": 0.456, "LDA": -0.635, "PBE0": 0.675, "ωB97M-V": 0.496, "Hartree–Fock": 2.488, "MP2": 0.508, "CCSD(T)": 0.33, "ZBL": 5.554, "Kr–C": 1.308, "Molière": 1.257}, {"distance_Å": 2.4, "r²SCAN": -0.88, "LDA": -2.062, "PBE0": -0.891, "ωB97M-V": -1.056, "Hartree–Fock": 0.843, "MP2": -1.395, "CCSD(T)": -1.262, "ZBL": 3.187, "Kr–C": 0.571, "Molière": 0.518}, {"distance_Å": 2.6, "r²SCAN": -1.509, "LDA": -2.596, "PBE0": -1.534, "ωB97M-V": -1.678, "Hartree–Fock": 0.132, "MP2": -1.891, "CCSD(T)": -1.87, "ZBL": 1.859, "Kr–C": 0.251, "Molière": 0.215}], "closest_approach": {"about": "The turning point of a head-on collision with that energy in the centre-of-mass frame, by interpolating each method's energies.", "values": [{"energy_eV": 1, "distance_Å": {"r²SCAN": 2.148, "LDA": 2.065, "PBE0": 2.17, "ωB97M-V": 2.157, "Hartree–Fock": 2.373, "MP2": 2.158, "CCSD(T)": 2.144, "ZBL": 2.835, "Kr–C": 2.265, "Molière": 2.251}, "formulas'_errors_in_%_of_r²SCAN's_distance": {"ZBL": 32.0, "Kr–C": 5.4, "Molière": 4.8}, "of_the_methods_but_Hartree–Fock": {"spread_in_%_of_r²SCAN's_distance": 4.9, "against_ZBL": "all stop the atoms closer together"}}, {"energy_eV": 3, "distance_Å": {"r²SCAN": 2.016, "LDA": 1.956, "PBE0": 2.029, "ωB97M-V": 2.035, "Hartree–Fock": 2.159, "MP2": 2.013, "CCSD(T)": 2.023, "ZBL": 2.422, "Kr–C": 2.001, "Molière": 2.006}, "formulas'_errors_in_%_of_r²SCAN's_distance": {"ZBL": 20.2, "Kr–C": -0.7, "Molière": -0.5}, "of_the_methods_but_Hartree–Fock": {"spread_in_%_of_r²SCAN's_distance": 3.9, "against_ZBL": "all stop the atoms closer together"}}, {"energy_eV": 10, "distance_Å": {"r²SCAN": 1.787, "LDA": 1.748, "PBE0": 1.794, "ωB97M-V": 1.796, "Hartree–Fock": 1.862, "MP2": 1.783, "CCSD(T)": 1.792, "ZBL": 1.996, "Kr–C": 1.718, "Molière": 1.74}, "formulas'_errors_in_%_of_r²SCAN's_distance": {"ZBL": 11.7, "Kr–C": -3.9, "Molière": -2.6}, "of_the_methods_but_Hartree–Fock": {"spread_in_%_of_r²SCAN's_distance": 2.7, "against_ZBL": "all stop the atoms closer together"}}, {"energy_eV": 30, "distance_Å": {"r²SCAN": 1.528, "LDA": 1.51, "PBE0": 1.53, "ωB97M-V": 1.531, "Hartree–Fock": 1.567, "MP2": 1.526, "CCSD(T)": 1.53, "ZBL": 1.642, "Kr–C": 1.465, "Molière": 1.502}, "formulas'_errors_in_%_of_r²SCAN's_distance": {"ZBL": 7.5, "Kr–C": -4.1, "Molière": -1.7}, "of_the_methods_but_Hartree–Fock": {"spread_in_%_of_r²SCAN's_distance": 1.4, "against_ZBL": "all stop the atoms closer together"}}, {"energy_eV": 100, "distance_Å": {"r²SCAN": 1.236, "LDA": 1.228, "PBE0": 1.237, "ωB97M-V": 1.237, "Hartree–Fock": 1.249, "MP2": 1.234, "CCSD(T)": 1.237, "ZBL": 1.3, "Kr–C": 1.196, "Molière": 1.247}, "formulas'_errors_in_%_of_r²SCAN's_distance": {"ZBL": 5.1, "Kr–C": -3.3, "Molière": 0.9}, "of_the_methods_but_Hartree–Fock": {"spread_in_%_of_r²SCAN's_distance": 0.7, "against_ZBL": "all stop the atoms closer together"}}, {"energy_eV": 300, "distance_Å": {"r²SCAN": 0.979, "LDA": 0.976, "PBE0": 0.979, "ωB97M-V": 0.979, "Hartree–Fock": 0.983, "MP2": 0.978, "CCSD(T)": 0.979, "ZBL": 1.028, "Kr–C": 0.963, "Molière": 1.022}, "formulas'_errors_in_%_of_r²SCAN's_distance": {"ZBL": 4.9, "Kr–C": -1.7, "Molière": 4.4}, "of_the_methods_but_Hartree–Fock": {"spread_in_%_of_r²SCAN's_distance": 0.3, "against_ZBL": "all stop the atoms closer together"}}, {"energy_eV": 1000, "distance_Å": {"r²SCAN": 0.738, "LDA": 0.736, "PBE0": 0.737, "ωB97M-V": 0.738, "Hartree–Fock": 0.739, "ZBL": 0.768, "Kr–C": 0.727, "Molière": 0.787}, "formulas'_errors_in_%_of_r²SCAN's_distance": {"ZBL": 4.2, "Kr–C": -1.5, "Molière": 6.7}, "of_the_methods_but_Hartree–Fock": {"spread_in_%_of_r²SCAN's_distance": 0.2, "against_ZBL": "all stop the atoms closer together"}}, {"energy_eV": 3000, "distance_Å": {"r²SCAN": 0.543, "LDA": 0.542, "PBE0": 0.543, "ωB97M-V": 0.543, "Hartree–Fock": 0.543, "ZBL": 0.566, "Kr–C": 0.538, "Molière": 0.586}, "formulas'_errors_in_%_of_r²SCAN's_distance": {"ZBL": 4.2, "Kr–C": -0.9, "Molière": 7.9}, "of_the_methods_but_Hartree–Fock": {"spread_in_%_of_r²SCAN's_distance": 0.1, "against_ZBL": "all stop the atoms closer together"}}]}, "momentum_transfer_cross_section": {"about": "The classical scattering integral of 1 − cos θ over the impact area, at that energy in the centre-of-mass frame, by our own quadrature. A calculated curve counts only where it's positive, so the pair's attraction is left out. The nuclear stopping is the energy that the moving atom loses to one at rest, integrated over the impact area, and so is that area times half its loss in a head-on collision. It's for the elements' mean masses, and leaves out electronic stopping.", "values": [{"energy_eV": 100, "area_Å²": {"r²SCAN": 5.51, "LDA": 5.43, "PBE0": 5.51, "ωB97M-V": 5.52, "Hartree–Fock": 5.65, "MP2": 5.49, "CCSD(T)": 5.51, "ZBL": 6.09, "Kr–C": 5.07, "Molière": 5.45}, "formulas'_errors_in_%_of_r²SCAN's_area": {"ZBL": 10.6, "Kr–C": -7.9, "Molière": -1.1}, "nuclear_stopping": {"In on W": {"energy_in_the_laboratory_eV": 162, "eV_Å²": {"r²SCAN": 423.0, "ZBL": 468.0}}, "W on In": {"energy_in_the_laboratory_eV": 260, "eV_Å²": {"r²SCAN": 678.0, "ZBL": 750.0}}}}, {"energy_eV": 300, "area_Å²": {"r²SCAN": 3.54, "LDA": 3.51, "PBE0": 3.53, "ωB97M-V": 3.54, "Hartree–Fock": 3.57, "MP2": 3.52, "CCSD(T)": 3.54, "ZBL": 3.87, "Kr–C": 3.37, "Molière": 3.74}, "formulas'_errors_in_%_of_r²SCAN's_area": {"ZBL": 9.4, "Kr–C": -4.8, "Molière": 5.9}, "nuclear_stopping": {"In on W": {"energy_in_the_laboratory_eV": 487, "eV_Å²": {"r²SCAN": 816.0, "ZBL": 893.0}}, "W on In": {"energy_in_the_laboratory_eV": 780, "eV_Å²": {"r²SCAN": 1310.0, "ZBL": 1430.0}}}}, {"energy_eV": 1000, "area_Å²": {"r²SCAN": 2.04, "LDA": 2.03, "PBE0": 2.04, "ωB97M-V": 2.04, "Hartree–Fock": 2.05, "ZBL": 2.23, "Kr–C": 1.99, "Molière": 2.3}, "formulas'_errors_in_%_of_r²SCAN's_area": {"ZBL": 9.1, "Kr–C": -2.7, "Molière": 12.6}, "nuclear_stopping": {"In on W": {"energy_in_the_laboratory_eV": 1625, "eV_Å²": {"r²SCAN": 1570.0, "ZBL": 1710.0}}, "W on In": {"energy_in_the_laboratory_eV": 2601, "eV_Å²": {"r²SCAN": 2510.0, "ZBL": 2740.0}}}}, {"energy_eV": 3000, "area_Å²": {"r²SCAN": 1.15, "LDA": 1.15, "PBE0": 1.15, "ωB97M-V": 1.15, "Hartree–Fock": 1.16, "ZBL": 1.25, "Kr–C": 1.13, "Molière": 1.34}, "formulas'_errors_in_%_of_r²SCAN's_area": {"ZBL": 8.3, "Kr–C": -2.3, "Molière": 15.8}, "nuclear_stopping": {"In on W": {"energy_in_the_laboratory_eV": 4874, "eV_Å²": {"r²SCAN": 2660.0, "ZBL": 2880.0}}, "W on In": {"energy_in_the_laboratory_eV": 7803, "eV_Å²": {"r²SCAN": 4260.0, "ZBL": 4620.0}}}}]}, "electronic_states": {"about": "In r²SCAN. The screening is the energy as a share of the bare nuclei's repulsion. The spin is the excess of electrons with one spin over those with the other, or 2S. Where S² is well over S(S + 1), the determinant mixes several spin states, and its spin needn't be the true ground state's. Other methods' spins are given where their lowest configuration's differs. A dipole is positive if the second atom's end is. The next configuration's energy is over the lowest's, and is given only where one that was run lies within 1 eV. It has to differ in its numbers of σ, π, δ or φ electrons, or of doubly filled orbitals.", "values": [{"distance_Å": 0.4, "screening": 0.0617, "electrons": "43 σ, 51 π, 24 δ, 5 φ", "spin": 3, "S²": 4.5, "highest_filled_level_eV": -5.04, "dipole_D": -0.06, "next_configuration_eV": 0.52, "starts_tried": 22}, {"distance_Å": 0.45, "screening": 0.0478, "electrons": "43 σ, 52 π, 24 δ, 4 φ", "spin": 1, "S²": 0.75, "highest_filled_level_eV": -4.89, "dipole_D": 2.41, "next_configuration_eV": 0.7, "starts_tried": 15}, {"distance_Å": 0.5, "screening": 0.0377, "electrons": "43 σ, 52 π, 24 δ, 4 φ", "spin": 1, "S²": 0.76, "highest_filled_level_eV": -4.68, "dipole_D": 4.02, "next_configuration_eV": 0.76, "starts_tried": 17}, {"distance_Å": 0.6, "screening": 0.0246, "electrons": "44 σ, 51 π, 24 δ, 4 φ", "spin": 1, "S²": 1.36, "highest_filled_level_eV": -4.98, "dipole_D": 1.95, "next_configuration_eV": 0.02, "starts_tried": 18}, {"distance_Å": 0.7, "screening": 0.0164, "electrons": "44 σ, 51 π, 24 δ, 4 φ", "spin": 1, "S²": 0.76, "highest_filled_level_eV": -4.62, "dipole_D": 4.42, "spin_in_other_methods": {"Hartree–Fock": 3}, "next_configuration_eV": 0.31, "starts_tried": 17}, {"distance_Å": 0.8, "screening": 0.011, "electrons": "44 σ, 51 π, 24 δ, 4 φ", "spin": 1, "S²": 0.77, "highest_filled_level_eV": -4.37, "dipole_D": 4.26, "spin_in_other_methods": {"Hartree–Fock": 3}, "next_configuration_eV": 0.28, "starts_tried": 19}, {"distance_Å": 0.9, "screening": 0.0075, "electrons": "44 σ, 51 π, 24 δ, 4 φ", "spin": 1, "S²": 0.77, "highest_filled_level_eV": -4.25, "dipole_D": 4.38, "spin_in_other_methods": {"Hartree–Fock": 3}, "next_configuration_eV": 0.12, "starts_tried": 18}, {"distance_Å": 1.0, "screening": 0.00523, "electrons": "45 σ, 50 π, 24 δ, 4 φ", "spin": 3, "S²": 3.76, "highest_filled_level_eV": -4.61, "dipole_D": 0.45, "spin_in_other_methods": {"LDA": 1, "ωB97M-V": 1}, "next_configuration_eV": 0.11, "starts_tried": 22}, {"distance_Å": 1.1, "screening": 0.00371, "electrons": "45 σ, 50 π, 24 δ, 4 φ", "spin": 3, "S²": 3.76, "highest_filled_level_eV": -4.76, "dipole_D": 0.85, "next_configuration_eV": 0.27, "starts_tried": 23}, {"distance_Å": 1.2, "screening": 0.00267, "electrons": "45 σ, 50 π, 24 δ, 4 φ", "spin": 3, "S²": 3.76, "highest_filled_level_eV": -4.6, "dipole_D": 1.01, "next_configuration_eV": 0.05, "starts_tried": 22}, {"distance_Å": 1.3, "screening": 0.00192, "electrons": "45 σ, 51 π, 23 δ, 4 φ", "spin": 3, "S²": 3.78, "highest_filled_level_eV": -4.7, "dipole_D": 2.32, "next_configuration_eV": 0.1, "starts_tried": 25}, {"distance_Å": 1.4, "screening": 0.00137, "electrons": "45 σ, 52 π, 22 δ, 4 φ", "spin": 3, "S²": 3.9, "highest_filled_level_eV": -4.74, "dipole_D": 3.15, "next_configuration_eV": 0.62, "starts_tried": 17}, {"distance_Å": 1.5, "screening": 0.000967, "electrons": "45 σ, 52 π, 22 δ, 4 φ", "spin": 3, "S²": 3.87, "highest_filled_level_eV": -4.63, "dipole_D": 2.79, "starts_tried": 16}, {"distance_Å": 1.6, "screening": 0.00068, "electrons": "45 σ, 52 π, 22 δ, 4 φ", "spin": 3, "S²": 3.85, "highest_filled_level_eV": -4.53, "dipole_D": 2.39, "starts_tried": 18}, {"distance_Å": 1.8, "screening": 0.000325, "electrons": "45 σ, 52 π, 22 δ, 4 φ", "spin": 3, "S²": 3.87, "highest_filled_level_eV": -4.31, "dipole_D": 1.54, "spin_in_other_methods": {"Hartree–Fock": 5, "MP2": 1}, "next_configuration_eV": 0.21, "starts_tried": 18}, {"distance_Å": 2.0, "screening": 0.000127, "electrons": "46 σ, 51 π, 22 δ, 4 φ", "spin": 5, "S²": 8.89, "highest_filled_level_eV": -4.02, "dipole_D": 0.99, "spin_in_other_methods": {"MP2": 1}, "next_configuration_eV": 0.49, "starts_tried": 16}, {"distance_Å": 2.2, "screening": 1.92e-05, "electrons": "46 σ, 51 π, 22 δ, 4 φ", "spin": 5, "S²": 8.99, "highest_filled_level_eV": -3.71, "dipole_D": 1.08, "spin_in_other_methods": {"Hartree–Fock": 7}, "next_configuration_eV": 0.23, "starts_tried": 20}, {"distance_Å": 2.4, "screening": -4.04e-05, "electrons": "47 σ, 50 π, 22 δ, 4 φ", "spin": 5, "S²": 8.78, "highest_filled_level_eV": -4.03, "dipole_D": 0.35, "spin_in_other_methods": {"Hartree–Fock": 7}, "next_configuration_eV": 0.19, "starts_tried": 20}, {"distance_Å": 2.6, "screening": -7.51e-05, "electrons": "47 σ, 50 π, 22 δ, 4 φ", "spin": 5, "S²": 8.78, "highest_filled_level_eV": -4.06, "dipole_D": 0.29, "spin_in_other_methods": {"Hartree–Fock": 7}, "next_configuration_eV": 0.47, "starts_tried": 17}]}, "convergence_with_the_basis": [{"distance_Å": 0.5, "r²SCAN_eV": {"double_zeta": 3975.0, "triple_zeta": 3939.1, "quadruple_zeta": 3927.8}, "triple_over_quadruple_in_%": 0.3}, {"distance_Å": 1.0, "r²SCAN_eV": {"double_zeta": 279.1, "triple_zeta": 272.9, "quadruple_zeta": 271.0}, "triple_over_quadruple_in_%": 0.7}, {"distance_Å": 1.5, "r²SCAN_eV": {"double_zeta": 34.23, "triple_zeta": 33.67, "quadruple_zeta": 33.41}, "triple_over_quadruple_in_%": 0.8}, {"distance_Å": 2.0, "r²SCAN_eV": {"double_zeta": 3.376, "triple_zeta": 3.306, "quadruple_zeta": 3.275}, "triple_over_quadruple_in_%": 0.9}], "against_VASP": {"about": "How close VASP's PAW files can come. These are other runs than those above: r²SCAN without spin and with Fermi smearing of 0.3 eV, for the pair and its atoms, so that both codes treat spin and occupations alike. The values are free energies. VASP had its PBE-made files, a cubic box of 11 Å and the stated cutoff. Its error is against PySCF with all electrons, and includes those of its frozen cores, its overlapping spheres, its cutoff and its box, and that of PySCF's basis. The box's reached 3.5% in tests with Cs, at 3 eV. VASP's error is given as a percentage only where the all-electron repulsion is over 3 eV. A null is a run that didn't converge or finish, as VASP's may not where its spheres overlap far.", "values": [{"distance_Å": 1.1, "all_electrons_eV": 173.7, "VASP_eV": {"In and W at 400 eV": 35.97, "In_d and W_sv at 400 eV": 113.5, "In_sv_GW and W_sv_GW at 900 eV": 190.8}, "error_in_%": {"In and W at 400 eV": -79.3, "In_d and W_sv at 400 eV": -34.7, "In_sv_GW and W_sv_GW at 900 eV": 9.8}}, {"distance_Å": 1.2, "all_electrons_eV": 113.5, "VASP_eV": {"In and W at 400 eV": 28.34, "In_d and W_sv at 400 eV": 77.45, "In_sv_GW and W_sv_GW at 900 eV": 121.3}, "error_in_%": {"In and W at 400 eV": -75.0, "In_d and W_sv at 400 eV": -31.8, "In_sv_GW and W_sv_GW at 900 eV": 6.9}}, {"distance_Å": 1.3, "all_electrons_eV": 74.7, "VASP_eV": {"In and W at 400 eV": 22.31, "In_d and W_sv at 400 eV": 54.06, "In_sv_GW and W_sv_GW at 900 eV": 77.86}, "error_in_%": {"In and W at 400 eV": -70.1, "In_d and W_sv at 400 eV": -27.6, "In_sv_GW and W_sv_GW at 900 eV": 4.2}}, {"distance_Å": 1.4, "all_electrons_eV": 49.19, "VASP_eV": {"In and W at 400 eV": 17.34, "In_d and W_sv at 400 eV": 38.2, "In_sv_GW and W_sv_GW at 900 eV": 50.43}, "error_in_%": {"In and W at 400 eV": -64.7, "In_d and W_sv at 400 eV": -22.3, "In_sv_GW and W_sv_GW at 900 eV": 2.5}}, {"distance_Å": 1.5, "all_electrons_eV": 32.21, "VASP_eV": {"In and W at 400 eV": 13.18, "In_d and W_sv at 400 eV": 26.94, "In_sv_GW and W_sv_GW at 900 eV": 32.76}, "error_in_%": {"In and W at 400 eV": -59.1, "In_d and W_sv at 400 eV": -16.4, "In_sv_GW and W_sv_GW at 900 eV": 1.7}}, {"distance_Å": 1.6, "all_electrons_eV": 20.8, "VASP_eV": {"In and W at 400 eV": 9.705, "In_d and W_sv at 400 eV": 18.63, "In_sv_GW and W_sv_GW at 900 eV": 21.09}, "error_in_%": {"In and W at 400 eV": -53.3, "In_d and W_sv at 400 eV": -10.4, "In_sv_GW and W_sv_GW at 900 eV": 1.4}}, {"distance_Å": 1.8, "all_electrons_eV": 7.875, "VASP_eV": {"In and W at 400 eV": 4.421, "In_d and W_sv at 400 eV": 7.793, "In_sv_GW and W_sv_GW at 900 eV": 7.943}, "error_in_%": {"In and W at 400 eV": -43.9, "In_d and W_sv at 400 eV": -1.0, "In_sv_GW and W_sv_GW at 900 eV": 0.9}}, {"distance_Å": 2.0, "all_electrons_eV": 1.931, "VASP_eV": {"In and W at 400 eV": 0.963, "In_d and W_sv at 400 eV": 2.018, "In_sv_GW and W_sv_GW at 900 eV": 1.928}}, {"distance_Å": 2.2, "all_electrons_eV": -0.735, "VASP_eV": {"In and W at 400 eV": -1.001, "In_d and W_sv at 400 eV": -0.699, "In_sv_GW and W_sv_GW at 900 eV": -0.746}}, {"distance_Å": 2.4, "all_electrons_eV": -1.825, "VASP_eV": {"In and W at 400 eV": -1.899, "In_d and W_sv at 400 eV": -1.804, "In_sv_GW and W_sv_GW at 900 eV": -1.828}}]}, "notes_on_the_results": {"doubts": ["At 1.8 Å a coupled-cluster amplitude is over 0.25, so one determinant describes the pair poorly, and MP2 and CCSD(T) are less sure there."]}, "run_times": ["a free atom's levels in PySCF, in r²SCAN and then Hartree–Fock, to choose its frozen core, 2 runs (1 atoms): 3 to 18 s each on 16 vCPUs (AMD EPYC).", "all-electron runs of a free atom in PySCF: a search of its configurations in r²SCAN, and then LDA, PBE0, ωB97M-V, Hartree–Fock, MP2 and CCSD(T), 2 runs (1 atoms): 30 to 366 s each on 16 vCPUs (AMD EPYC, Intel Xeon).", "all-electron runs of the pair at each distance in PySCF: a search of its configurations in r²SCAN, and then LDA, PBE0, ωB97M-V, Hartree–Fock, MP2 and CCSD(T) (2 atoms): 13,784 s on 32 vCPUs (Intel Xeon).", "a search of the pair's configurations, in all-electron Hartree–Fock in PySCF (2 atoms): 6,161 s on 32 vCPUs (Intel Xeon).", "all-electron runs of a free atom in PySCF, from each high-spin filling of its s and d orbitals: r²SCAN, LDA, PBE0, ωB97M-V, Hartree–Fock, MP2 and CCSD(T) (1 atoms): 236 s on 16 vCPUs (Intel Xeon).", "all-electron r²SCAN single points without spin in PySCF, of the pair and its atoms (2 atoms): 458 s on 16 vCPUs (AMD EPYC)."]}